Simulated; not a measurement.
{"formula": "Cd2TeSe", "space_group": "P3m1", "property": "pair of antisites", "of": {"defect": "Cd and Te on each other's sites", "ends_as": "another defect, in which an exchanged atom lies far from the site that it was given", "charge": 0}, "method": {"name": "r²SCAN+rVV10 supercell, relaxed in a fixed cell", "program": "dft", "known_error": "It wasn't checked against measurement; in our tests larger cells changed it by up to 0.52 eV, and may change it by more where the two atoms aren't neighbours or leave their sites."}, "notes": ["Two nearby atoms of unlike elements, from among Cd and Te, were exchanged in a supercell of 72 atoms that repeats every 13.4 Å, and all atoms were relaxed in the fixed cell.", "Only the neutral defect was calculated, though in a crystal with a gap a charged one may cost less.", "An element's sites are numbered in the order in which the structure lists them.", "The values leave out spin–orbit coupling.", "The remaining notes are on the crystal's structure and ground state.", "Without spin–orbit coupling, a narrow gap in r²SCAN+rVV10 of a compound of Sb, Te, Hg or Tl can be too wide as well as too narrow.", "With spin–orbit coupling a gap in r²SCAN+rVV10 is usually too narrow, so it needn't be nearer the real one than the gap without."], "caution": "The crystal's structure or ground state is in some doubt; see the notes after the results.", "structure": {"cell": {"a": 4.459, "c": 7.303}, "sites": [["Cd", "1a", 0, 0, 0], ["Cd", "1b", "1/3", "2/3", 0.4678], ["Te", "1a", 0, 0, 0.613], ["Se", "1b", "1/3", "2/3", 0.1059]], "relaxed_in": "r²SCAN+rVV10", "starting_structure": "a calculated one from the Materials Project"}, "values": {"energy_to_exchange_two_nearby_atoms_eV": 3.43}, "ground_state": {"method": "r²SCAN+rVV10", "program": "dft", "energy_above_hull_meV_per_atom": 21, "magnetic_order": "none"}, "notes_on_the_results": {"notes": ["The cheapest pair is Cd1–Te (2.83 Å), whose exchange takes 3.43 eV.", "The exchanged Te ends 1.6 Å and the exchanged Cd ends 1.5 Å from the site that it was given, so the energy is that of what the swap turns into, and not of a plain pair of antisites. The distances that shorten by 0.4 Å or more, to under 3.6 Å, are 1 Cd–Se from 4.43 to 2.82 Å, 1 Cd–Cd from 4.46 to 3.22 Å and 1 Cd–Te from 4.46 to 3.23 Å. In all, 1 Te, 2 Cd and 1 Se move by 0.8 to 1.6 Å.", "The crystal's gap in r²SCAN+rVV10 is 0.64 eV, and the swap leaves no level deep in it, and no free electrons or holes. Its filled levels lie up to about 0.1 eV above the valence band.", "A learned potential (PET-OMat) gave DFT its first guesses. It also pushed the atoms around this pair to look for other minima, and the lowest that it reached in that way led DFT to the form that counts. Also relaxed: Cd1–Te (2.83 Å) from its first guess, 0.86 eV higher; Cd2–Te (2.78 Å), 0.94 eV higher.", "The remaining notes are on the crystal's structure and ground state.", "Another structure of this formula, one from the Materials Project in space group P-4m2, lies 6 meV per atom below the crystal."]}, "run_times": {"this_property": ["The learned potential PET-OMat, relaxations of a supercell with an antisite pair (72 atoms, 2 defect positions): 78 s on 16 vCPUs (AMD EPYC).", "r²SCAN+rVV10 relaxation in a fixed cell, 5 runs (72 atoms, 9 k-points): from 1.7 min (spin-polarised, 6 steps) to 4.2 min (10 steps) on 16 vCPUs, summing to 14 min.", "r²SCAN+rVV10 single point, 7 runs (72 atoms): from 98 s to 5.4 min (both of those: 9 k-points, spin-polarised) on 16 vCPUs (Intel Xeon), summing to 21 min.", "r²SCAN+rVV10 single point, 2 runs (4 atoms): 14 s (162 k-points) and 46 s (324 k-points) on 4 vCPUs (Intel Xeon).", "Together these used 9.8 vCPU-hours.", "Its runs, timed or not, include those on the perfect crystal."]}}